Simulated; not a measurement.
{"fragment": "CH3N", "formula": "CH3N", "face": "δ-Ni₂Si(100)", "about": "Part of a network of reactions for the thermal atomic layer deposition of Ni2Si on itself. The slab was cut from the crystal at rev-vdW-DF2's lattice (a = 5.016, b = 3.715, c = 7.040 Å), and is 6.9 Å thick, with its lowest 44% of atoms held and Ni outermost. In rev-vdW-DF2 it had the lowest surface energy, by only 1 to 3%, of 57 endings of 9 low-index faces that aren't polar, each in its smallest cell, at chemical potentials midway between those of the film's equilibria with its two neighbouring solids. In rev-vdW-DF2's tests of this slab with Cl, CO and an adatom, a finer k-mesh than the energies' moved an energy of adsorption by up to 0.007 eV (0.5%), a wider cell (where the site was the same) by 0.009 eV (0.7%), and more held layers by 0.07 eV (5.0%), where the percentages are of those energies' mean size. The film is taken to be this form of the crystal, though it may grow in another, or be amorphous.", "method": "Plane-wave PAW DFT. rev-vdW-DF2 made the structures and vibrations, from starts that learned potentials proposed, and r²SCAN+rVV10, optB88-vdW and RPBE are single points on those structures. optB88-vdW is close kin to rev-vdW-DF2, so their agreement shows little, and RPBE has no dispersion, so it binds large fragments too weakly. A star marks what is adsorbed. Each fragment is alone in its cell on a clean face, where a film that grows is crowded and rough. Energies are electronic, with no zero-point energy unless they say so. The slab is Ni48Si24, with its lowest 32 atoms held, in a cell of 1.05 nm² by 22.5 Å, with a dipole correction. Its k-mesh is 2×2 shifted for structures and 3×3 for energies, which are extrapolated from a Gaussian smearing of 0.2 eV. Each energy had a search for lower electronic states. rev-vdW-DF2's also tested for a magnet, and the other methods have spin only where it found one. Free molecules and solids were relaxed in rev-vdW-DF2 too, in cells and meshes of their own, and each method has one cutoff for them and the slab. Atoms count as bonded within 1.22 times the sum of their covalent radii plus 0.1 Å, and hollows of different stacking aren't told apart. Wavenumbers are with the slab held still, so by the reduced mass the stretch of a bond to one of its atoms is too low, by up to about half where that atom is much the lighter.", "search": "The learned potential PET-MAD relaxed 40 starts, which were made by docking it at random sites. It then tried 16 changes to the lowest. Another learned potential relaxed 96 more starts. DFT relaxed 4 of the proposed structures.", "known_errors": ["Against 9 binding energies of H, O and small molecules on Ru, Rh and Ir, derived from measurements, the mean absolute error was 0.33 eV (29% of the mean size) in rev-vdW-DF2, 0.49 (43%) in r²SCAN+rVV10, 0.33 (29%) in optB88-vdW and 0.29 (25%) in RPBE. In rev-vdW-DF2, all of them were too strong. RPBE's error is mostly that of NH₃ and two alkanes, which it binds too weakly or not at all. In rev-vdW-DF2, 7 differences between them of over 0.2 eV (0.61 on average) were 25% off, and 100% had the right sign. So rev-vdW-DF2 missed our pass mark (0.2 eV and 25%, with differences under 50% off and 85% right in sign). Trends between faces are barely tested. No measured case had a halogen, a precursor or a large ligand, or was on Mo or a compound.", "A random 75 early fragments were searched again, about three times as hard and from another seed. In rev-vdW-DF2 that found a state over 0.1 eV lower (3% of a mean formation energy) in 6 of them, by at most 0.8 eV. The larger ones among them had had about 50 to 65 starts on PET-MAD, where later ones have 112."], "first_starts_that_became_something_else_on_PET-MAD": {"HCN* + 2 H*": 2, "CH2N* + H*": 1}, "formation_energy_eV": {"reaction": "CH4(g) + NH3(g) → CH3N* + 2 H2(g)", "rev-vdW-DF2": 0.83, "r²SCAN+rVV10": 0.92, "optB88-vdW": 0.76, "RPBE": 1.54, "range": "0.78 eV, 77% of their mean size (0.16 eV without RPBE)", "signs": "agree"}, "in_rev-vdW-DF2": {"bonded": "N to 2 Ni and 1 Si", "bonds_to_the_slab_Å": {"N5–Si(s)": [1.75], "N5–Ni(s)": [1.91, 1.93]}, "own_bonds_Å": {"C1–H2": 1.1, "C1–H3": 1.1, "C1–H4": 1.1, "C1–N5": 1.46}, "bader_charge_e": -1.04, "bader_charges_e": {"C1": 0.35, "H2": 0.02, "H3": 0.02, "H4": 0.02, "N5": -1.44}, "work_function_eV": {"clean": 4.95, "with_it": 4.59}, "d_band_centre_of_the_bonded_atoms_when_clean_eV": -1.48, "largest_move_of_a_slab_atom_Å": 0.27, "wavenumbers_cm-1": "117 139 163 359 392 527 1070 1078 1114 1386 1424 1433 2909 2968 2991", "poses_and_their_eV_above_it_on_the_structures_mesh": [["N to 2 Ni and 1 Si", 0.0], ["N to 1 Ni and 1 Si", 0.19], ["N to 2 Ni and 1 Si", 0.19], ["N to 1 Ni and 1 Si", 0.33]], "structure_Å": "C1 0.00 0.00 2.24; H2 0.82 -0.56 2.72; H3 -0.93 -0.20 2.81; H4 0.22 1.08 2.31; N5 -0.16 -0.40 0.85; Si(s) -1.08 0.27 -0.48; Ni(s) 1.27 -0.30 -0.45; Ni(s) -0.39 -2.14 0.09"}, "run_times": ["a search for a fragment's poses with the learned potential PET-MAD (77 atoms): 148 s on 16 vCPUs (AMD EPYC).", "relaxations with a learned potential, and not DFT (77 atoms): 13 s on one shared H100.", "rev-vdW-DF2 relaxation of a slab, 5 runs (72 to 77 atoms): 23 to 225 s each on 16 vCPUs (AMD EPYC, Intel Xeon).", "rev-vdW-DF2 single point on a slab, with a search for lower electronic states, 3 runs (72 to 77 atoms): 21 to 1,005 s each on 16 vCPUs (AMD EPYC, Intel Xeon).", "r²SCAN+rVV10 single point on a slab, with a search for lower electronic states, 2 runs (72 to 77 atoms): 89 to 149 s each on 16 vCPUs (AMD EPYC).", "optB88-vdW single point on a slab, with a search for lower electronic states, 2 runs (72 to 77 atoms): 32 to 39 s each on 16 vCPUs (AMD EPYC).", "RPBE single point on a slab, with a search for lower electronic states, 2 runs (72 to 77 atoms): 26 to 39 s each on 16 vCPUs (AMD EPYC).", "rev-vdW-DF2 force constants of an adsorbate by finite differences in the DFT code (77 atoms): 596 s on 16 vCPUs (Intel Xeon)."]}